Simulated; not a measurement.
{"film": "hydrogenated amorphous silicon carbonitride (SiCN:H) with 21% H", "guest": "Ir", "charge": "+1", "method": "Plane-wave PAW DFT in our DFT code, at Γ, in fixed periodic cells with one added atom of the guest. Many starts were proposed by a learned potential, and r²SCAN found every structure here, with a cutoff of 330 eV, coarse grids and a held total spin. Energies are single points at those structures, with a free spin and the program's search for lower electronic states, in r²SCAN, r²SCAN+rVV10 and PBEsol at 570 eV, and in HSE06 and DD-PBE0 at 510 eV. (The cutoffs are smooth, and the program's warnings quote their upper ends, 10% higher.) Another method may prefer another site, spin or path than r²SCAN's. DD-PBE0 is PBE0 with 1/ε∞ of exact exchange, here 0.23. A full shell with a wide gap was tested for a magnetic state only in r²SCAN. There is no spin–orbit coupling, and no thermal or zero-point term. A cell's highest filled and lowest empty Kohn–Sham levels are given where they lie at the guest, shifted for its images, which can put them outside the gap.", "cells": "The film is modelled by 5 periodic cells, with no surface, which were chosen from 12 for a low energy and a wide gap. Each was built from chosen groups, with no dangling bond, by Wooten, Winer and Weaire's bond switching on our own rough springs, at a chosen 2.35 g/cm³, so its chemistry is assumed, and a deposited film has more defects. The learned potential PET-MAD-S 1.6 then relaxed each, with or without a brief anneal, and kept whichever of 60 or more local disturbances lowered it, and r²SCAN+rVV10 relaxed it to zero stress. This record uses 2 of them. Once relaxed, the first has one twofold N.", "check_against_measurements": "This film and charge haven't been checked. In the method's main check, which it missed, singly charged ions' barriers in SiO₂ and As₂Se₃ were about a quarter too low. Six looser comparisons were from 56% too low to 31% too high, and four disputed or doubtful measurements were missed by factors of 2 to 9.", "known_errors": "Cells' barriers scatter by a median 21% of their mean. A missed chain leaves a barrier too high, and a missed site too low. Searched twice as hard from another seed, 11 barriers under 2.8 eV moved by a mean of 7% (37% at worst). Higher ones are usually too high: 11 moved by a mean of 12% (39% at worst), mostly downwards. The RPA, at r²SCAN's structures, differed from 113 full shells' barriers by a mean of 4%, and VASP's r²SCAN from 14 barriers by 1%. In cells four times as large, 9 barriers at charge +1 moved by a mean of 1.4%, and 3 other saddles weren't found again. Real films have rarer and deeper traps, and other defects, than a few small cells do.", "film_alone": {"atoms_in_a_cell": {"Si": 46, "N": 32, "C": 26, "H": 28}, "density_g_per_cm3": 2.51, "r²SCAN_permittivity_at_Γ_as_a_median_of_three_cells": {"static": 7.48, "optical": 4.29}, "gap_at_Γ_eV": {"r²SCAN": 3.16, "r²SCAN+rVV10": 3.14, "PBEsol": 2.68, "HSE06": 3.91, "DD-PBE0": 4.5}, "flaws_summed_over_these_cells": {"N with 2 bonds": 1, "C with 5 bonds": 1, "Si with 5 bonds": 1, "N with 4 bonds": 1}}, "definitions": "A cell's barrier is the highest top on the lowest chain of hops found that takes the guest from its lowest site to a site at least 10 Å away, and counts from the lowest site. The search, in r²SCAN, pulled the guest from the low sites in many directions, ran elastic bands between some of them, converged the saddles that mattered, and relaxed to both sides of each. The other methods were run only at the first site and r²SCAN's one or two highest tops, so they can miss their own highest. It's that atom's own barrier, with no field and no other defect. The charge is the whole cell's, and the barrier has no correction for its images. The film's strain energy is that of its atoms as they stand, with the guest taken away, over the untouched film. Its lasting change compares the last site with the first, each emptied and relaxed. Two of the film's atoms count as bonded up to 0.33 Å over their covalent radii's sum, unless both are Si, Ge, B or P and they share two or more N, O or C neighbours. A bond is listed as broken or made only if their distance also changes by over 0.5 Å, and a metal's contacts with metals, Si or Ge aren't listed.", "this_charge's_mean_energy_over_the_stablest_at_mid-gap_eV": {"r²SCAN": 0.57, "HSE06": 0.18}, "mean_barrier_eV": {"r²SCAN": 5.93, "r²SCAN+rVV10": 5.89, "PBEsol": 5.56, "HSE06": 5.98, "DD-PBE0": 5.97}, "methods_spread_percent_of_r²SCAN's": 7, "methods_agree_on_the_cells'_order": true, "rates": {"about": "log₁₀ of the rate a second of such a move, from each method's mean barrier, with an assumed prefactor of 10¹³ a second, no field, and the film and the charge unchanged. An error of 0.2 eV is 1.5 powers of ten at 400 °C.", "100 °C": {"r²SCAN": -67.1, "r²SCAN+rVV10": -66.6, "PBEsol": -62.1, "HSE06": -67.8, "DD-PBE0": -67.6, "r²SCAN's_slowest_and_fastest_cells": [-82.5, -51.6]}, "400 °C": {"r²SCAN": -31.4, "r²SCAN+rVV10": -31.1, "PBEsol": -28.6, "HSE06": -31.8, "DD-PBE0": -31.7, "r²SCAN's_slowest_and_fastest_cells": [-40.0, -22.8]}}, "by_cell": {"cell 1": {"search": "7 paths that a learned potential proposed, 191 pulls (68 of them drawing together atoms of the film that had lost a bond) and 7 bands met 173 sites and 35 converged saddles, in 13,304 force calls, of which the last 7,653 gained little or nothing.", "barrier_eV": {"r²SCAN+rVV10": 7.04, "PBEsol": 6.4, "HSE06": 7.06, "DD-PBE0": 7.03}, "r²SCAN": {"lowest_site": {"film's_bonds_changed": {"broken": {"Si–N": 3, "Si–H": 1, "Si–C": 5, "C–H": 1}, "made": {"Si–N": 3, "Si–C": 2, "C–N": 1}}, "neighbours_Å": "H 1.59, H 1.60, C 2.17, N 2.30, Si 2.33, Si 2.35, Si 2.38", "guest's_Bader_charge_e": -1.23, "cell's_moment_μB": 0, "lowest_empty_level": {"over_the_film's_valence_edge_eV": 2.03, "share_on_the_guest": 0.1}, "film's_strain_energy_eV": 7.22, "atoms_within_3.6_Å_of_the_guest_xyz": "H -0.65 0.81 1.20; H 1.25 0.16 0.99; C -2.12 -0.45 0.02; N 1.26 -1.54 -1.16; Si -0.10 -1.76 1.53; Si -0.16 -1.04 -2.10; Si -1.42 1.71 -0.85; Si 1.54 1.89 -0.15; N -2.76 0.54 -0.54; N 1.34 2.49 -1.75; N 0.69 -1.24 3.05; N -1.63 -1.94 2.32; C 0.87 3.13 1.15; C 0.04 -3.43 0.81; N -1.91 2.95 0.34; H 3.16 -1.08 1.22"}, "highest_top": {"distance_from_the_lowest_site_Å": 2.4, "film's_bonds_changed_since_then": {"broken": {"Si–N": 2}, "made": {"Si–C": 2, "Si–N": 1, "N–H": 1}}, "neighbours_Å": "H 1.62, H 1.74, H 1.82, N 2.19", "guest's_Bader_charge_e": -0.65, "cell's_moment_μB": 0, "highest_filled_level": {"over_the_film's_valence_edge_eV": 1.02, "share_on_the_guest": 0.4}, "lowest_empty_level": {"over_the_film's_valence_edge_eV": 2.03, "share_on_the_guest": 0.23}, "film's_strain_energy_eV": 6.47, "atoms_within_3.6_Å_of_the_guest_xyz": "H 1.53 -0.39 0.35; H -1.36 0.97 -0.50; H -0.30 0.01 -1.80; N -1.13 0.21 1.87; Si 1.69 1.44 0.47; Si -2.31 -0.52 -0.46; H 1.89 -0.35 -1.52; H -0.22 -2.06 1.75; Si -0.13 2.55 -0.93; N -0.58 -0.70 -2.62; N 0.76 2.31 1.63; Si -0.21 1.33 2.71; Si -0.47 -2.44 -1.78; C -1.91 -2.34 -0.70; H 2.38 -0.97 1.73; N 0.97 -2.99 -1.02; C 1.86 2.55 -1.07; C 2.29 -0.88 -2.42; Si -2.74 -0.05 2.25; C -0.13 -3.16 1.62; Si 1.47 -3.18 0.69"}, "hops": [{"top_eV": 4.58, "neighbours_at_the_top_Å": "H 1.55, H 1.58, N 2.28, Si 2.34, N 2.38, Si 2.63", "next_site_eV": 2.99, "neighbours_there_Å": "H 1.56, N 2.09, H 2.13, N 2.21, Si 2.24, Si 2.29", "guest_moves_Å": 1.6, "film's_largest_move_Å": 3.1, "lesser_sites_passed": 2}, {"top_is": "the highest point of a pull or a band, as no saddle converged", "neighbours_at_the_top_Å": "H 1.62, H 1.74, H 1.82, N 2.19", "next_site_eV": 5.21, "neighbours_there_Å": "H 1.54, N 2.10, H 2.16, H 2.23, Si 2.28, Si 2.38", "guest_moves_Å": 2.0, "film's_largest_move_Å": 1.4}, {"top_eV": 6.87, "neighbours_at_the_top_Å": "H 1.88, N 2.00, H 2.11, Si 2.18, C 2.50, Si 2.78", "next_site_eV": 4.1, "neighbours_there_Å": "H 1.55, C 2.12, Si 2.36, N 2.37, N 2.53, Si 2.54", "guest_moves_Å": 2.5, "film's_largest_move_Å": 2.3, "lesser_sites_passed": 3}, {"top_eV": 5.43, "neighbours_at_the_top_Å": "H 1.54, H 1.57, C 2.29, Si 2.50", "next_site_eV": 4.1, "neighbours_there_Å": "H 1.52, H 1.79, C 2.10, Si 2.24", "guest_moves_Å": 2.0, "film's_largest_move_Å": 2.1, "lesser_sites_passed": 1}, {"top_eV": 6.5, "neighbours_at_the_top_Å": "H 1.51, H 1.55, H 2.14, Si 2.26", "next_site_eV": 5.3, "neighbours_there_Å": "H 1.53, H 1.68, H 2.04, C 2.08, Si 2.29", "guest_moves_Å": 2.2, "film's_largest_move_Å": 1.8}, {"top_eV": 6.51, "neighbours_at_the_top_Å": "H 1.55, H 1.61, Si 2.25, C 2.30, N 2.48", "next_site_eV": 6.02, "neighbours_there_Å": "H 1.54, C 2.12, N 2.17, Si 2.27, Si 2.49", "guest_moves_Å": 2.2, "film's_largest_move_Å": 3.2, "lesser_sites_passed": 1}], "film's_bonds_changed_at_the_end": {"broken": {"Si–N": 2, "C–H": 1}, "made": {"Si–H": 1, "Si–C": 3, "Si–N": 2, "N–H": 1}}, "lasting_change_in_the_film_eV": 1.46}}, "cell 2": {"search": "11 paths that a learned potential proposed, 449 pulls (181 of them drawing together atoms of the film that had lost a bond) and 11 bands met 239 sites and 54 converged saddles, in 23,070 force calls, of which the last 7,581 gained little or nothing.", "barrier_eV": {"r²SCAN": 4.78, "r²SCAN+rVV10": 4.74, "PBEsol": 4.72, "HSE06": 4.91, "DD-PBE0": 4.91}, "r²SCAN": {"lowest_site": {"film's_bonds_changed": {"broken": {"Si–N": 2, "Si–C": 1, "Si–H": 2, "C–H": 1}, "made": {"Si–C": 1, "N–H": 2}}, "neighbours_Å": "H 1.57, Si 2.32, Si 2.34, Si 2.36, C 2.45, N 2.51", "guest's_Bader_charge_e": -1.01, "cell's_moment_μB": 0, "lowest_empty_level": {"over_the_film's_valence_edge_eV": 2.05, "share_on_the_guest": 0.27}, "film's_strain_energy_eV": 4.64, "atoms_within_3.6_Å_of_the_guest_xyz": "H -0.01 1.54 0.28; Si -1.05 -0.90 1.87; Si 2.32 -0.23 -0.18; Si -1.04 0.48 -2.06; C 1.82 -0.79 1.44; N 0.14 -2.50 -0.06; N 0.75 0.60 -2.65; H -2.02 1.69 1.43; Si 1.05 -2.44 1.54; N 2.37 -1.51 -1.35; H -2.96 1.16 0.08; N -2.37 -1.95 1.11; Si 1.55 -0.99 -2.80; N -1.65 -1.01 -2.77; H -0.10 2.26 2.54; Si 1.37 -2.96 -1.24; Si -1.55 -3.14 0.09; H -1.02 3.22 1.13; C -2.89 1.93 0.84"}, "highest_top": {"distance_from_the_lowest_site_Å": 3.4, "film's_bonds_changed_since_then": {"broken": {"Si–C": 2, "N–H": 2, "C–H": 1}, "made": {"Si–N": 2, "Si–C": 1, "Si–H": 2, "C–H": 1}}, "neighbours_Å": "H 1.65, C 1.99, N 2.16, C 2.21, Si 2.28, Si 2.57", "guest's_Bader_charge_e": -0.19, "cell's_moment_μB": 0, "lowest_empty_level": {"over_the_film's_valence_edge_eV": 0.37, "share_on_the_guest": 0.27}, "film's_strain_energy_eV": 4.27, "atoms_within_3.6_Å_of_the_guest_xyz": "H 1.06 -1.19 -0.43; C 1.55 -0.67 1.06; N -0.78 0.29 -1.99; C -1.70 1.35 0.44; Si -1.84 -1.17 0.67; Si -1.03 1.96 -1.31; H 2.08 0.71 -1.77; Si -0.71 1.55 2.29; Si -1.46 -1.38 -2.02; Si 0.28 -1.39 2.52; Si 2.35 1.09 1.40; C -0.85 -2.45 1.50; N -2.69 -1.23 -0.84; C 0.52 2.96 -1.17; C 0.99 2.25 2.15; Si -0.31 -3.39 0.01; N -0.66 -2.91 -1.67; C -0.50 0.04 3.42; Si 2.27 2.16 -1.52; Si 1.12 3.30 0.60"}, "hops": [{"top_eV": 4.46, "neighbours_at_the_top_Å": "H 1.75, C 2.10, Si 2.50, Si 3.09", "next_site_eV": 1.93, "neighbours_there_Å": "H 1.60, C 2.13, N 2.15, Si 2.31, C 2.41", "guest_moves_Å": 2.9, "film's_largest_move_Å": 3.5, "lesser_sites_passed": 4}, {"top_eV": 4.66, "neighbours_at_the_top_Å": "C 1.74, H 2.10, Si 2.25, Si 2.34, Si 2.92", "next_site_eV": 3.22, "neighbours_there_Å": "C 1.89, Si 2.25, Si 2.28, Si 2.97", "guest_moves_Å": 3.3, "film's_largest_move_Å": 1.8, "lesser_sites_passed": 5}, {"top_eV": 4.78, "neighbours_at_the_top_Å": "H 1.65, C 1.99, N 2.16, C 2.21, Si 2.28, Si 2.57", "next_site_eV": 1.66, "neighbours_there_Å": "H 1.54, H 1.63, C 2.10, Si 2.31, Si 2.36", "guest_moves_Å": 2.9, "film's_largest_move_Å": 2.5, "lesser_sites_passed": 5}, {"top_eV": 2.84, "neighbours_at_the_top_Å": "H 1.68, H 1.68, C 2.00, Si 2.32, Si 2.40", "next_site_eV": 1.66, "neighbours_there_Å": "H 1.54, H 1.63, C 2.10, Si 2.31, Si 2.36", "guest_moves_Å": 0.0, "film's_largest_move_Å": 2.1}, {"top_eV": 4.57, "neighbours_at_the_top_Å": "H 1.54, H 1.76, H 2.02, N 2.03", "next_site_eV": 3.55, "neighbours_there_Å": "H 1.54, H 1.55, H 1.95, C 2.11, N 2.36, C 2.60", "guest_moves_Å": 3.1, "film's_largest_move_Å": 1.6, "lesser_sites_passed": 2}, {"top_eV": 4.58, "neighbours_at_the_top_Å": "H 1.55, H 1.96, N 2.01, H 2.21, Si 2.32", "next_site_eV": 3.22, "neighbours_there_Å": "H 1.55, H 1.62, H 2.14, C 2.23, Si 2.32", "guest_moves_Å": 3.5, "film's_largest_move_Å": 3.8, "lesser_sites_passed": 3}], "film's_bonds_changed_at_the_end": {"broken": {"Si–H": 1, "Si–C": 2, "N–H": 2, "C–H": 1}, "made": {"Si–H": 2, "Si–N": 1, "Si–C": 1, "C–C": 1, "C–H": 1}}, "lasting_change_in_the_film_eV": -0.12}}}, "doubts": ["Some of these results are doubtful; see the notes after them."], "notes_on_the_results": {"doubts": ["The highest top in cell 1 is the highest point of a pull or a band, as no saddle converged, so it's rough.", "At the lowest site in cell 1, the guest binds to or undoes a flaw of the cell's own (C with 5 bonds, N with 2 bonds), which may hold some of the charge, and may be rarer in a real film.", "In cell 1 the guest leaves the film damaged, so a lower way probably exists, which may be a collective one.", "At the lowest site in cell 2, the guest binds to or undoes a flaw of the cell's own (N with 4 bonds, Si with 5 bonds), which may hold some of the charge, and may be rarer in a real film.", "In the single step over the highest top in cell 2, one of the film's atoms moves 1.6 Å, and the guest only 0.2 Å. That may be what frees the guest, or a lower chain may avoid it."]}, "run_times": ["further relaxations at one charge, in r²SCAN at the searches' cutoff, in our DFT code, 2 runs (133 atoms): 61 to 74 s each on one H100.", "a stretch of the search for hops, in r²SCAN at the searches' cutoff, in our DFT code, 4 runs (133 atoms): 355 to 1,938 s each on one H100.", "searches for saddles and their ends with a learned potential, and not DFT, 4 runs (133 atoms): 517 to 605 s each on one shared H100.", "saddles from proposed paths, in r²SCAN at the searches' cutoff, in our DFT code, 2 runs (133 atoms): 291 to 296 s each on one H100.", "single points in r²SCAN, with the search for lower states, in our DFT code, 8 runs (132 to 133 atoms): 112 to 752 s each on 8 vCPUs (AMD EPYC 9755).", "single points in r²SCAN, then r²SCAN+rVV10, then PBEsol, with the search for lower states, in our DFT code, 5 runs (133 atoms): 143 to 559 s each on 8 vCPUs (AMD EPYC 9755).", "single points in HSE06, then DD-PBE0, with the search for lower states, in our DFT code, 5 runs (133 atoms): 27 to 51 s each on one H100.", "relaxations of the film with the guest taken out, in r²SCAN at the searches' cutoff, in our DFT code, 2 runs (132 atoms): 230 to 303 s each on 4 vCPUs (AMD EPYC 9755)."]}